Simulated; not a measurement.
{"formula": "InP", "space_group": "F-43m", "property": "the electronic permittivity and Born charges in a chosen functional, on the same structure", "method": {"name": "the electrons' response, starting from the crystal as relaxed in r²SCAN+rVV10", "program": "our DFT code", "settings": {"functional": "r2scan"}, "run_in": "r²SCAN", "as_run": ["Our DFT code calculated the response to a field by perturbation theory in r²SCAN, on the structure from r²SCAN+rVV10."], "by_quantity": ["birefringence: r²SCAN, on the structure from r²SCAN+rVV10, of the electrons alone, at long wavelengths; in size", "electronic permittivity: r²SCAN, on the structure from r²SCAN+rVV10", "refractive index: r²SCAN, on the structure from r²SCAN+rVV10, of the electrons alone, at long wavelengths"], "in_general": "Perturbation theory in the chosen functional, with no U, gives the electrons' response to a uniform field, with local fields and exchange and correlation. The structure and magnetic order stay the ground state's, so a difference between functionals is the electrons' alone. Against about 20 crystals' measurements, the mean permittivity in PBEsol was typically 10% high, in r²SCAN 4% high and in HSE06 2% off, more at narrow gaps. Our DFT code, or in a repeat VASP, gives the permittivity and the Born charges, and our own scripts impose the crystal's symmetry and the charges' sum rule, and take square roots for the indices."}, "notes": ["Our DFT code calculated the response to a field by perturbation theory in r²SCAN, on the structure from r²SCAN+rVV10."], "values": {"electronic_permittivity_in_r²SCAN": 9.62, "refractive_index_in_r²SCAN": 3.102, "birefringence_in_r²SCAN": 0}, "structure": {"cell": {"a": 5.886}, "sites": [["In", "4a", 0, 0, 0], ["P", "4c", 0.25, 0.25, 0.25]], "relaxed_in": "r²SCAN+rVV10", "starting_structure": "a measured one from the Crystallography Open Database"}, "notes_on_the_results": {"notes": ["Electronic permittivity ε∞, with the ions held: 9.62. Well below the gap and above the vibrations, the mean gives a refractive index of 3.102.", "Born charges in e, as means over directions: In +2.56, P −2.56."]}, "run_times": {"this_calculation": ["Our DFT code, r²SCAN single point (2 atoms, 432 k-points): 1 s on 4 vCPUs (Intel Xeon).", "Our DFT code, r²SCAN DFPT permittivity and Born charges with their ground state (2 atoms, 432 k-points, 1,536-point non-uniform k-mesh for the field's response in a reduced basis): 64 s on 4 vCPUs (Intel Xeon).", "Together these used 4.3 vCPU-minutes."]}}